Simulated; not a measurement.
{"formula": "RhPdSi", "space_group": "F-43m", "property": "Bader charges", "method": {"name": "r²SCAN, with Bader's analysis of the density", "program": "our DFT code", "known_error": "In our tests on over 100 crystals, our DFT code's and VASP's mean charges of an element differed by 0.01 e in the median, and by about 0.3 e at most, in perchlorates, where our DFT code's match a calculation with all the electrons."}, "notes": ["A Bader charge is not an oxidation state: in a salt it's usually smaller, and in an alloy it also counts how the atoms share the space.", "Our own script averages the atoms' charges, and gives any maximum of the density on a bond between two like atoms of a non-metal or metalloid to those atoms.", "Electrons between the atoms, as in an electride, count as an atom's unless the density has a maximum there."], "values": {"mean_charges_e": {"Rh": -0.56, "Pd": -0.47, "Si": 1.04}, "mean_basin_volumes_Å3": {"Rh": 17.6, "Pd": 17.0, "Si": 9.7}}, "structure": {"cell": {"a": 5.612}, "sites": [["Rh", "4a", 0, 0, 0], ["Pd", "4b", 0.5, 0.5, 0.5], ["Si", "4c", 0.25, 0.25, 0.25]], "relaxed_in": "r²SCAN", "starting_structure": "a calculated one from the Alexandria database"}, "ground_state": {"method": "r²SCAN", "program": "our DFT code", "energy_above_hull_meV_per_atom": 0, "magnetic_order": "none"}, "run_times": {"this_property": ["Our DFT code, r²SCAN single point with Bader charges (3 atoms, 17×17×17 k-mesh): 9 s on 4 vCPUs (AMD EPYC)."]}}